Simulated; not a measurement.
{"formula": "P2Te2O9", "space_group": "Cc", "property": "Raman spectrum", "method": {"name": "harmonic modes at Γ, from force constants, Born charges and Raman tensors by perturbation theory in r²SCAN, with Placzek's formula for a powder's areas at 532 nm and 300 K, off resonance", "program": "The DFT code, with our own scripts for the modes, their symmetries and their areas", "known_error": "In our tests on 40 insulators, half of 110 measured Raman lines were met within 1.4%, and nine in ten within 7%; the line of largest area was the one that is measured strongest in 8 of 10 crystals (whose spectra we took from memory), and no efficiency was set against a measured one."}, "notes": ["Strongest means of largest area. Widths aren't calculated, and a narrow line may stand taller.", "Only a few kinds of bond are examined in naming a mode's motion, so it may also stretch others.", "The values leave out spin–orbit coupling.", "The remaining notes are on the crystal's structure and ground state.", "The gap in r²SCAN is typically 20 to 30% too narrow, by our tests.", "With spin–orbit coupling a gap in r²SCAN is usually too narrow, so it needn't be nearer the real one than the gap without."], "caution": "Some of these results are doubtful; see the notes after them.", "values": {"lines_allowed_by_symmetry": 75, "strongest_line_cm-1": 469, "strongest_line_percent_of_area": 11, "strongest_line_efficiency_1e-9_per_cm_per_sr": 90, "total_efficiency_1e-9_per_cm_per_sr": 830, "lines": [{"frequency_cm-1": 61, "symmetry": "A″", "area_percent_of_strongest": 2, "kinetic_energy_and_motion": "Te 49%, O 34%, P 16%"}, {"frequency_cm-1": 70, "symmetry": "A′", "area_percent_of_strongest": 7, "kinetic_energy_and_motion": "Te 45%, O 44%"}, {"frequency_cm-1": 80, "symmetry": "A″", "area_percent_of_strongest": 2, "kinetic_energy_and_motion": "O 54%, Te 42%"}, {"frequency_cm-1": 86, "symmetry": "A′", "area_percent_of_strongest": 22, "kinetic_energy_and_motion": "Te 60%, O 38%"}, {"frequency_cm-1": 100, "symmetry": "A″", "area_percent_of_strongest": "<1", "kinetic_energy_and_motion": "O 58%, Te 38%"}, {"frequency_cm-1": 104, "symmetry": "A″", "area_percent_of_strongest": 1, "kinetic_energy_and_motion": "Te 50%, O 40%"}, {"frequency_cm-1": 107, "symmetry": "A′", "area_percent_of_strongest": 8, "kinetic_energy_and_motion": "Te 68%, O 28%"}, {"frequency_cm-1": 119, "symmetry": "A′", "area_percent_of_strongest": 23, "kinetic_energy_and_motion": "O 73%, P 18%; shifts PO₄ groups"}, {"frequency_cm-1": 123, "symmetry": "A″", "area_percent_of_strongest": 2, "kinetic_energy_and_motion": "Te 49%, O 41%"}, {"frequency_cm-1": 132, "symmetry": "A′", "area_percent_of_strongest": 21, "kinetic_energy_and_motion": "O 72%, Te 17%"}, {"frequency_cm-1": 147, "symmetry": "A″", "area_percent_of_strongest": "<1", "kinetic_energy_and_motion": "O 69%, Te 24%"}, {"frequency_cm-1": 153, "symmetry": "A′", "area_percent_of_strongest": 3, "kinetic_energy_and_motion": "O 69%, Te 19%"}, {"frequency_cm-1": 171, "symmetry": "A″", "area_percent_of_strongest": 9, "kinetic_energy_and_motion": "O 85%; turns PO₄ groups"}, {"frequency_cm-1": 175, "symmetry": "A″", "area_percent_of_strongest": 7, "kinetic_energy_and_motion": "O 65%, Te 20%, P 15%"}, {"frequency_cm-1": 177, "symmetry": "A′", "area_percent_of_strongest": 8, "kinetic_energy_and_motion": "O 48%, Te 39%"}, {"frequency_cm-1": 184, "symmetry": "A′", "area_percent_of_strongest": 7, "kinetic_energy_and_motion": "O 58%, Te 30%"}, {"frequency_cm-1": 186, "symmetry": "A″", "area_percent_of_strongest": 8, "kinetic_energy_and_motion": "O 56%, Te 30%"}, {"frequency_cm-1": 193, "symmetry": "A′", "area_percent_of_strongest": 6, "kinetic_energy_and_motion": "O 84%; turns PO₄ groups"}, {"frequency_cm-1": 195, "symmetry": "A′", "area_percent_of_strongest": 6, "kinetic_energy_and_motion": "O 52%, Te 34%"}, {"frequency_cm-1": 197, "symmetry": "A″", "area_percent_of_strongest": 7, "kinetic_energy_and_motion": "O 74%, Te 22%"}, {"frequency_cm-1": 213, "symmetry": "A″", "area_percent_of_strongest": 4, "kinetic_energy_and_motion": "O 50%, Te 38%"}, {"frequency_cm-1": 216, "symmetry": "A′", "area_percent_of_strongest": 11, "kinetic_energy_and_motion": "O 64%, Te 23%"}, {"frequency_cm-1": 227, "symmetry": "A″", "area_percent_of_strongest": 12, "kinetic_energy_and_motion": "O 61%, Te 31%"}, {"frequency_cm-1": 237, "symmetry": "A′", "area_percent_of_strongest": 14, "kinetic_energy_and_motion": "O 68%, Te 23%"}, {"frequency_cm-1": 237, "symmetry": "A″", "area_percent_of_strongest": 6, "kinetic_energy_and_motion": "O 77%"}, {"frequency_cm-1": 238, "symmetry": "A′", "area_percent_of_strongest": 26, "kinetic_energy_and_motion": "Te 46%, O 46%"}, {"frequency_cm-1": 257, "symmetry": "A″", "area_percent_of_strongest": 4, "kinetic_energy_and_motion": "O 48%, Te 43%"}, {"frequency_cm-1": 272, "symmetry": "A′", "area_percent_of_strongest": 20, "kinetic_energy_and_motion": "O 74%"}, {"frequency_cm-1": 285, "symmetry": "A′", "area_percent_of_strongest": 92, "kinetic_energy_and_motion": "O 90%; turns PO₄ groups"}, {"frequency_cm-1": 294, "symmetry": "A″", "area_percent_of_strongest": 6, "kinetic_energy_and_motion": "O 68%, Te 20%"}, {"frequency_cm-1": 313, "symmetry": "A″", "area_percent_of_strongest": 11, "kinetic_energy_and_motion": "O 73%, P 20%"}, {"frequency_cm-1": 324, "symmetry": "A′", "area_percent_of_strongest": 19, "kinetic_energy_and_motion": "O 96%"}, {"frequency_cm-1": 332, "symmetry": "A″", "area_percent_of_strongest": 2, "kinetic_energy_and_motion": "O 92%"}, {"frequency_cm-1": 346, "symmetry": "A″", "area_percent_of_strongest": 17, "kinetic_energy_and_motion": "O 77%, Te 21%; turns PO₄ groups"}, {"frequency_cm-1": 356, "symmetry": "A′", "area_percent_of_strongest": 64, "kinetic_energy_and_motion": "O 95%"}, {"frequency_cm-1": 365, "symmetry": "A″", "area_percent_of_strongest": 21, "kinetic_energy_and_motion": "O 97%; bends PO₄ groups"}, {"frequency_cm-1": 367, "symmetry": "A′", "area_percent_of_strongest": 36, "kinetic_energy_and_motion": "O 98%; bends PO₄ groups"}, {"frequency_cm-1": 393, "symmetry": "A′", "area_percent_of_strongest": 17, "kinetic_energy_and_motion": "O 89%; bends PO₄ groups"}, {"frequency_cm-1": 410, "symmetry": "A″", "area_percent_of_strongest": 5, "kinetic_energy_and_motion": "O 90%; bends PO₄ groups"}, {"frequency_cm-1": 411, "symmetry": "A′", "area_percent_of_strongest": 21, "kinetic_energy_and_motion": "O 85%"}, {"frequency_cm-1": 420, "symmetry": "A″", "area_percent_of_strongest": 13, "kinetic_energy_and_motion": "O 81%, Te 15%"}, {"frequency_cm-1": 441, "symmetry": "A″", "area_percent_of_strongest": "<1", "kinetic_energy_and_motion": "O 94%; bends PO₄ groups"}, {"frequency_cm-1": 442, "symmetry": "A′", "area_percent_of_strongest": 26, "kinetic_energy_and_motion": "O 95%; bends PO₄ groups"}, {"frequency_cm-1": 457, "symmetry": "A″", "area_percent_of_strongest": 4, "kinetic_energy_and_motion": "O 88%; bends PO₄ groups"}, {"frequency_cm-1": 469, "symmetry": "A′", "area_percent_of_strongest": 100, "kinetic_energy_and_motion": "O 83%; bends PO₄ groups"}, {"frequency_cm-1": 517, "symmetry": "A″", "area_percent_of_strongest": 21, "kinetic_energy_and_motion": "O 77%, P 22%; bends PO₄ groups"}, {"frequency_cm-1": 518, "symmetry": "A′", "area_percent_of_strongest": 82, "kinetic_energy_and_motion": "O 83%, P 16%; bends PO₄ groups"}, {"frequency_cm-1": 536, "symmetry": "A″", "area_percent_of_strongest": 4, "kinetic_energy_and_motion": "O 72%, P 26%; bends PO₄ groups"}, {"frequency_cm-1": 537, "symmetry": "A′", "area_percent_of_strongest": 5, "kinetic_energy_and_motion": "O 72%, P 26%; bends PO₄ groups"}, {"frequency_cm-1": 563, "symmetry": "A′", "area_percent_of_strongest": 2, "kinetic_energy_and_motion": "O 75%, P 25%; bends PO₄ groups"}, {"frequency_cm-1": 573, "symmetry": "A′", "area_percent_of_strongest": "<1", "kinetic_energy_and_motion": "O 76%, P 23%; bends PO₄ groups"}, {"frequency_cm-1": 580, "symmetry": "A″", "area_percent_of_strongest": 2, "kinetic_energy_and_motion": "O 75%, P 23%; bends PO₄ groups"}, {"frequency_cm-1": 589, "symmetry": "A″", "area_percent_of_strongest": 6, "kinetic_energy_and_motion": "O 77%, P 22%; bends PO₄ groups"}, {"frequency_cm-1": 590, "symmetry": "A′", "area_percent_of_strongest": 6, "kinetic_energy_and_motion": "O 71%, P 26%; bends PO₄ groups"}, {"frequency_cm-1": 592, "symmetry": "A″", "area_percent_of_strongest": 5, "kinetic_energy_and_motion": "O 77%, P 22%; bends PO₄ groups"}, {"frequency_cm-1": 610, "symmetry": "A′", "area_percent_of_strongest": 12, "kinetic_energy_and_motion": "O 79%, P 19%; bends PO₄ groups"}, {"frequency_cm-1": 614, "symmetry": "A″", "area_percent_of_strongest": 1, "kinetic_energy_and_motion": "O 82%, P 16%; bends PO₄ groups"}, {"frequency_cm-1": 751, "symmetry": "A′", "area_percent_of_strongest": 5, "kinetic_energy_and_motion": "O 92%; stretches Te–O"}, {"frequency_cm-1": 765, "symmetry": "A″", "area_percent_of_strongest": "<1", "kinetic_energy_and_motion": "O 90%; stretches Te–O"}, {"frequency_cm-1": 944, "symmetry": "A′", "area_percent_of_strongest": "<1", "kinetic_energy_and_motion": "O 78%, P 22%; stretches P–O"}, {"frequency_cm-1": 948, "symmetry": "A″", "area_percent_of_strongest": 3, "kinetic_energy_and_motion": "O 81%, P 18%; stretches P–O"}, {"frequency_cm-1": 953, "symmetry": "A′", "area_percent_of_strongest": 3, "kinetic_energy_and_motion": "O 69%, P 30%; stretches P–O"}, {"frequency_cm-1": 954, "symmetry": "A″", "area_percent_of_strongest": 1, "kinetic_energy_and_motion": "O 62%, P 37%; stretches P–O antisymmetrically"}, {"frequency_cm-1": 957, "symmetry": "A″", "area_percent_of_strongest": "<1", "kinetic_energy_and_motion": "O 88%; stretches P–O"}, {"frequency_cm-1": 960, "symmetry": "A′", "area_percent_of_strongest": 3, "kinetic_energy_and_motion": "O 58%, P 42%; stretches P–O antisymmetrically"}, {"frequency_cm-1": 971, "symmetry": "A′", "area_percent_of_strongest": 4, "kinetic_energy_and_motion": "O 87%; stretches P–O"}, {"frequency_cm-1": 971, "symmetry": "A″", "area_percent_of_strongest": 3, "kinetic_energy_and_motion": "O 72%, P 27%; stretches P–O"}, {"frequency_cm-1": 981, "symmetry": "A′", "area_percent_of_strongest": 10, "kinetic_energy_and_motion": "O 67%, P 32%; stretches P–O antisymmetrically"}, {"frequency_cm-1": 987, "symmetry": "A′", "area_percent_of_strongest": 6, "kinetic_energy_and_motion": "O 63%, P 36%; stretches P–O antisymmetrically"}, {"frequency_cm-1": 991, "symmetry": "A″", "area_percent_of_strongest": 19, "kinetic_energy_and_motion": "O 59%, P 41%; stretches P–O antisymmetrically"}, {"frequency_cm-1": 999, "symmetry": "A′", "area_percent_of_strongest": 2, "kinetic_energy_and_motion": "O 58%, P 41%; stretches P–O antisymmetrically"}, {"frequency_cm-1": 1006, "symmetry": "A″", "area_percent_of_strongest": 7, "kinetic_energy_and_motion": "O 63%, P 37%; stretches P–O antisymmetrically"}, {"frequency_cm-1": 1040, "symmetry": "A″", "area_percent_of_strongest": 2, "kinetic_energy_and_motion": "O 62%, P 38%; stretches P–O antisymmetrically"}, {"frequency_cm-1": 1078, "symmetry": "A′", "area_percent_of_strongest": 2, "kinetic_energy_and_motion": "O 62%, P 38%; stretches P–O antisymmetrically"}, {"frequency_cm-1": 1114, "symmetry": "A″", "area_percent_of_strongest": "<1", "kinetic_energy_and_motion": "O 59%, P 40%; stretches P–O antisymmetrically"}], "optical_modes_by_where_symmetry_allows_them": {"Raman and infrared": "37A′ + 38A″"}, "mean_electronic_permittivity": 3.65}, "structure": {"cell": {"a": 5.373, "b": 13.675, "c": 9.606, "beta": 103.4}, "sites": [["P", "4a", 0, 0.0971, 0], ["P", "4a", 0.0588, 0.1832, 0.5913], ["Te", "4a", 0.0252, 0.4697, 0.0574], ["Te", "4a", 0.256, 0.2104, 0.2947], ["O", "4a", 0.0051, 0.2039, 0.9519], ["O", "4a", 0.0103, 0.1909, 0.4268], ["O", "4a", 0.0411, 0.2831, 0.6618], ["O", "4a", 0.0736, 0.0934, 0.1651], ["O", "4a", 0.1932, 0.0352, 0.9415], ["O", "4a", 0.2297, 0.4455, 0.4416], ["O", "4a", 0.3296, 0.1407, 0.6469], ["O", "4a", 0.3566, 0.3842, 0.1314], ["O", "4a", 0.4754, 0.1082, 0.3872]], "relaxed_in": "r²SCAN", "starting_structure": "a measured one from the Crystallography Open Database"}, "ground_state": {"method": "r²SCAN", "program": "dft", "energy_above_hull_meV_per_atom": 0, "magnetic_order": "none"}, "notes_on_the_results": {"notes": ["The line at 285 cm⁻¹ is 92% as strong as the strongest, so a small error could make them change places.", "In the vibration at 469 cm⁻¹, with the largest move of an atom taken as 0.1 Å, the first-order changes of length include −0.03 to +0.07 Å for Te–O (1.91 to 2.21 Å long, and changing most at 2.13).", "For the three strongest lines, the sites with at least 15% of the kinetic energy are: O7 (19%), O2 (18%) and O3 (17%) in the A′ line at 469 cm⁻¹; O8 (40%) and O7 (18%) in the A′ line at 285 cm⁻¹; O7 (26%), O2 (24%) and O3 (16%) in the A′ line at 518 cm⁻¹. An element's sites are numbered in the structure's order.", "Polar modes are given at their transverse frequencies, with only the Raman area that is scattered within about 15 cm⁻¹ of those. Their longitudinal and oblique waves scatter at other frequencies, up to 1138 cm⁻¹, and are left out of the lines, the total and the shares.", "A separate calculation of its harmonic spectrum, by frozen waves, found no imaginary mode at its own wavevectors."]}, "run_times": {"this_property": ["r²SCAN DFPT Γ-point phonons, permittivity and Born charges with their ground state (26 atoms, 30 k-points, further k-points of its own for the field's response): 74 s on 16 vCPUs (AMD EPYC).", "r²SCAN DFPT Raman tensors and χ⁽²⁾ with their ground state (26 atoms, 18 k-points, 32-point k-mesh for the density and further k-points of its own for the field's response): 78 s on 16 vCPUs (AMD EPYC).", "Together these used 41 vCPU-minutes."]}}